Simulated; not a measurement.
{"formula": "Na2Mg2RuH8", "space_group": "Pbam", "property": "effective masses", "method": {"name": "r²SCAN without spin–orbit coupling or phonons, as the bare bands' conductivity masses, averaged over each edge's carriers at 300 K", "program": "The DFT code and BoltzTraP2 26.3.1"}, "notes": ["A carrier's mass is the harmonic mean over directions.", "The distance to the next band is the least at one k-point, among the states within 0.1 eV of the edge.", "Coordinates of k are in the reciprocal axes of the conventional cell.", "The remaining notes are on the crystal's structure and ground state.", "The gap in r²SCAN is typically 20 to 30% too narrow, by our tests."], "caution": "Some of these results are doubtful; see the notes after them.", "structure": {"cell": {"a": 5.337, "b": 11.005, "c": 4.619}, "sites": [["Na", "4g", 0.0016, 0.3595, 0], ["Mg", "4h", 0.041, 0.868, 0.5], ["Ru", "2a", 0, 0, 0], ["H", "4g", 0.0394, 0.847, 0], ["H", "4h", 0.1434, 0.2808, 0.5], ["H", "8i", 0.2264, 0.0137, 0.2528]], "relaxed_in": "r²SCAN", "starting_structure": "a calculated one from the Materials Cloud three-dimensional crystals database, as copied in the data set Massive Atomic Diversity"}, "values": {"electron_mass_mₑ": 0.81, "electron_masses_by_direction_mₑ": {"along c": 0.46, "along a": 0.7, "along b": 9.5}, "electron_density_of_states_mass_mₑ": 2.5, "effective_density_of_conduction_states_at_300_K_per_cm3": 1e+20, "conduction_bottom_at": "zone-boundary point k = (0.5, 0.5, 0.5)", "distance_to_the_next_conduction_band_eV": 0.0, "hole_mass_mₑ": 5.1, "hole_masses_by_direction_mₑ": {"along b": 4.1, "along c": 4.7, "along a": 7.8}, "hole_density_of_states_mass_mₑ": 5.3, "effective_density_of_valence_states_at_300_K_per_cm3": 3.1e+20, "valence_top_at": "Γ", "distance_to_the_next_valence_band_eV": 0.0}, "ground_state": {"method": "r²SCAN", "program": "dft", "energy_above_hull_meV_per_atom": 0, "magnetic_order": "none"}, "notes_on_the_results": {"notes": ["Two bands meet at the conduction bottom."], "on_the_method": {"known_error": "We have no test on bands as narrow as its holes', whose masses depend strongly on the functional, and whose real carriers often hop as small polarons."}}, "run_times": {"this_property": ["r²SCAN single point with band energies, 6 runs (26 atoms, 40 k-points): from 8 s (bands at 48 k-points) to 14 s (bands at 320 k-points) on 16 vCPUs (AMD EPYC), summing to 64 s.", "r²SCAN single point with band energies (26 atoms, 40 k-points, bands at 1 k-point): 9 s on 4 vCPUs (AMD EPYC).", "BoltzTraP2, band interpolation and Boltzmann transport (26 atoms, 6 bands, 659 irreducible k-points): 17 s on 4 vCPUs (AMD EPYC).", "Together these used 19 vCPU-minutes."]}}